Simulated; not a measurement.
{"formula": "LiGaW2O8", "space_group": "P2/c", "property": "large polarons", "method": {"name": "r²SCAN, by Fröhlich's model and Feynman's solution of it, from the band masses, the Born charges and the vibrations at Γ", "program": "dft", "known_error": "In our tests on six simple semiconductors and halides, the electrons' coupling lay within 20% of the value that follows from measurements in five (listed by Devreese, arXiv:cond-mat/0004497) and was half of it in CuCl (whose measured phonon we took from memory), and holes, edges of d or f bands and compounds of Pb, Bi or Po weren't tested."}, "notes": ["Spin–orbit coupling is left out. Where an edge is made of the levels of W, other than s levels, it can change that carrier's mass severalfold, and the other values change with the mass.", "Masses are in electron masses, at the polar phonons' energy from each band edge, and α is the Fröhlich coupling. The model leaves out short-range forces, which can trap a carrier whatever its α.", "Here k is in the reciprocal vectors of the cell that is given.", "The remaining notes are on the crystal's structure and ground state.", "A real form can lie above another if it is made at high pressure or temperature. DFT can also misrank two forms, as r²SCAN puts rutile above anatase, and hcp Co above bcc.", "In a wide-gap oxide of Ti, V, Nb, Ta, Mo or W, the gap in r²SCAN is typically 0 to 15% below the measured edge of absorption, by our tests."], "caution": "The crystal's structure or ground state is in some doubt; see the notes after the results.", "values": {"electron_frohlich_coupling": 5.44, "electron_polaron_binding_meV": 439, "electron_polaron_mass_m_e": null, "hole_frohlich_coupling": null, "hole_polaron_binding_meV": null, "hole_polaron_mass_m_e": null, "mean_longitudinal_polar_phonon_meV": 75}, "structure": {"cell": {"a": 9.3, "b": 5.665, "c": 4.884, "beta": 90.41}, "sites": [["Li", "2e", 0, 0.16, 0.25], ["Ga", "2f", 0.5, 0.1681, 0.25], ["W", "4g", 0.2498, 0.316, 0.7429], ["O", "4g", 0.1278, 0.1203, 0.6007], ["O", "4g", 0.1524, 0.4005, 0.0589], ["O", "4g", 0.3698, 0.3799, 0.426], ["O", "4g", 0.3861, 0.1186, 0.9105]], "relaxed_in": "r²SCAN", "starting_structure": "a calculated one from the Materials Project"}, "ground_state": {"method": "r²SCAN", "program": "dft", "energy_above_hull_meV_per_atom": 7, "magnetic_order": "none"}, "notes_on_the_results": {"notes": ["ε∞ is 4.40 and ε₀ is 16.9, and 1/ε∞ − 1/ε₀, as a mean over directions, is 0.168. The longitudinal polar modes that screen most lie between 47 and 119 meV.", "Electrons, at the zone-boundary point k = (0, 0.5, 0): the conductivity mass is 4.4, and α uses ⟨√m⟩² = 5.3. Summed over the polar modes, α is 5.44, and with a mean phonon of 74 meV the length √(ħ/2mω) is 3.1 Å. The polaron is bound by 439 meV, and its mass is 51. With the band's anisotropy, the coupling adds to the polaron's mass, to first order, as α = 7.47 would in a round band. By direction and band, the masses run from about 2.2 to 130 or more, so one mass stands for them only roughly. The polaron's mass counts as no value, since at so strong a coupling it rises steeply with any error in α, and the carrier may trap itself. Another valley at a point near k = (0.44, 0, −0.29), 0.06 eV further from the gap, is left out.", "Holes, at Γ: the conductivity mass is 6.8, and α uses ⟨√m⟩² = 7.9. Summed over the polar modes, α is 6.53, and with a mean phonon of 75 meV the length √(ħ/2mω) is 2.5 Å. The polaron is bound by 555 meV, and its mass is 73. By direction and band, the masses run from about 3.0 to 27 or more, so one mass stands for them only roughly. The polaron's binding and mass are unsure, since so strongly coupled a carrier may well trap itself and hop, which a large polaron's model doesn't describe. The conductivity mass and the polaron's mass are unsure, since they depend on how the band is interpolated and averaged between the calculated directions. None of these numbers for the holes counts as a value, since in some directions their band turns back short of the energy at which its mass is fitted, so that the fitted masses jump from one direction to the next, and since in r²SCAN another valley at a point near k = (0.43, 0, 0.24), or a flat stretch of the band, lies within 0.05 eV of their edge, and the model leaves that out.", "Each band within 0.12 eV of an edge is calculated out to 0.4 Å⁻¹ from it, and interpolated smoothly between the calculated directions. The conductivity mass is from the carriers' mean squared speed in those bands, by Boltzmann's weights. Their kT is set to two fifths of the phonons' energy, so that a parabolic band's current would be carried at that energy.", "For the coupling and the range of masses, a band is taken as a parabola in each direction, which understates α and the polaron's mass where it flattens further out. Where it doesn't reach the phonons' energy, the parabola is fitted where it comes nearest to that, and is rough. In the coupling, a split-off band counts by its Boltzmann factor at 300 K, or is left out if it's over 0.04 eV away and flat in some direction. A polaron's mass is the conductivity mass times the factor that Feynman's whole solution gives for the ellipsoid that best fits its band.", "The remaining notes are on the crystal's structure and ground state.", "The crystal lies 7 meV per atom above another structure of this formula, one built by analogy with a form of LiInW₂O₈, in space group C2/c."]}, "run_times": {"this_property": ["r²SCAN DFPT Γ-point phonons, permittivity and Born charges with their ground state (24 atoms, 36 k-points, further k-points of its own for the field's response): 53 s on 16 vCPUs (AMD EPYC).", "r²SCAN single point with band energies, 3 runs (24 atoms, 36 k-points): from 8 s (bands at 35 k-points) to 16 s (bands at 105 k-points) on 16 vCPUs (AMD EPYC), summing to 37 s.", "r²SCAN single point with band energies, 5 runs (24 atoms, 36 k-points): from 13 s to 18 s (both of those: bands at 10 k-points) on 4 vCPUs (AMD EPYC), summing to 77 s.", "Together these used 29 vCPU-minutes."]}}